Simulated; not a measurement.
{"formula": "Ti3Mn2Pd", "space_group": "P4/mmm", "property": "orbital make-up of the electronic states", "method": {"name": "r²SCAN, with Löwdin's projections of the states", "program": "our DFT code", "known_error": "In our tests on 61 crystals, our DFT code and VASP agreed within 0.05 eV on a centre and 1 point on a share nine times in ten, but another choice of orbitals often changes a share by 10 to 60% of itself, and typically moves a centre by 0.1 eV, or by 0.3 for an early metal's d and 0.7 for a metal's p."}, "notes": ["Our DFT code projects the states on free atoms' orbitals, made orthogonal by Löwdin's method, and our own script averages over energy, so counts and shares are approximate.", "A shell's centre is the mean energy of the middle 80% of its filled states, over all its element's atoms, and its marks are the means around their 10% and 90% points. Its count includes its share of the bonds, so a formally empty shell has one too.", "Energies are from the Fermi level, and states are counted down to −12 eV, or −17 for Ti 3d. A shell may have gaps between its marks, so its centre is a mean and needn't be a level. Weight in a distant band can pull a mark far out, and the centre too.", "Densities of states are of both spins, and are converged to about 5%, except beside narrow peaks and in dips. Those at the Fermi level are averaged over about 0.1 eV, so beside a steep edge they take in its tail.", "The rest of the states lies in shells that aren't named, such as most elements' outer s, or in no orbital, as between the atoms. Most metals' empty p shells aren't projected on, so their neighbours' counts and shares take in part of that weight."], "structure": {"cell": {"a": 3.011, "c": 9.145}, "sites": [["Ti", "1a", 0, 0, 0], ["Ti", "2g", 0, 0, 0.3117], ["Mn", "2h", 0.5, 0.5, 0.167], ["Pd", "1d", 0.5, 0.5, 0.5]], "relaxed_in": "r²SCAN", "starting_structure": "a calculated one from the Open Quantum Materials Database"}, "values": {"filled_shells": {"Ti 3d": {"electrons_per_atom": 2.9, "centre_eV": -1.94, "lower_mark_eV": -4.0, "upper_mark_eV": -0.7}, "Mn 3d": {"electrons_per_atom": 6.0, "centre_eV": -1.43, "lower_mark_eV": -2.8, "upper_mark_eV": -0.5}, "Pd 4d": {"electrons_per_atom": 9.2, "centre_eV": -4.14, "lower_mark_eV": -5.1, "upper_mark_eV": -2.5}}, "states_at_the_fermi_level_per_eV_per_atom": 0.25, "mean_states_per_eV_per_atom_in_ranges_from_the_fermi_level": {"−1.5 to 0 eV": 1.33, "−0.3 to 0 eV": 0.36, "0 to 0.3 eV": 0.31, "0 to 1.5 eV": 0.71}, "shares_at_the_fermi_level_percent": {"Ti 3d": 44, "Mn 3d": 22, "Pd 4d": 6, "the rest": 27}, "states_at_the_fermi_level_per_eV_per_atom_of_its_element": {"Ti 3d": 0.22, "Mn 3d": 0.17, "Pd 4d": 0.092}}, "ground_state": {"method": "r²SCAN", "program": "our DFT code", "energy_above_hull_meV_per_atom": 0, "magnetic_order": "none"}, "notes_on_the_results": {"notes": ["Within 1.5 eV of the Fermi level the density of states, per eV and atom and averaged over about 0.1 eV, is highest (2.03) at −1.25 eV. It stays above half of that from −1.93 to −0.38 eV, which reaches beyond those 1.5 eV. Within 1.5 eV of the Fermi level it is lowest (0.25) at the Fermi level."]}, "run_times": {"this_property": ["Our DFT code, r²SCAN single point with density of states (6 atoms, 576 k-points, 3,388-point k-mesh for the density of states): 36 s on 4 vCPUs (AMD EPYC)."]}}